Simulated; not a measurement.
{"formula": "BiVSe2", "space_group": "C2", "property": "Bader charges", "method": {"name": "r²SCAN, with Bader's analysis of the density", "program": "our DFT code", "known_error": "In our tests on over 100 crystals, our DFT code's and VASP's mean charges of an element differed by 0.01 e in the median, and by about 0.3 e at most, in perchlorates, where our DFT code's match a calculation with all the electrons."}, "notes": ["A Bader charge is not an oxidation state: in a salt it's usually smaller, and in an alloy it also counts how the atoms share the space.", "Our own script averages the atoms' charges, and gives any maximum of the density on a bond between two like atoms of a non-metal or metalloid to those atoms.", "Electrons between the atoms, as in an electride, count as an atom's unless the density has a maximum there.", "The values leave out spin–orbit coupling.", "The remaining notes are on the crystal's structure and ground state.", "Without a U, r²SCAN can turn an insulating sulfide or selenide with moments into a metal, as r²SCAN did GaV₄S₈ in our tests, though most such metals had no gap in HSE06 either.", "r²SCAN can give a metal moments that are too large, or that the real one lacks, and can choose the wrong order."], "structure": {"cell": {"a": 17.515, "b": 3.669, "c": 6.171, "beta": 95.57}, "sites": [["Bi", "2a", 0, 0, 0], ["Bi", "2b", 0, 0.3629, 0.5], ["V", "4c", 0.2484, 0.4485, 0.2777], ["Se", "4c", 0.1638, 0.4462, 0.5704], ["Se", "4c", 0.1719, 0.9519, 0.0622]], "relaxed_in": "r²SCAN", "starting_structure": "a calculated one from the Alexandria database"}, "values": {"mean_charges_e": {"Bi": 0.4, "V": 1.37, "Se": -0.88}, "mean_basin_volumes_Å3": {"Bi": 33.5, "V": 10.4, "Se": 27.4}}, "ground_state": {"method": "r²SCAN", "program": "our DFT code", "energy_above_hull_meV_per_atom": 73, "magnetic_order": "antiferromagnetic"}, "notes_on_the_results": {"notes": ["The remaining notes are on the crystal's structure and ground state.", "Spin–orbit coupling takes the ground state's density of states at the Fermi level from 0.17 to 0.22 per eV per atom."]}, "run_times": {"this_property": ["Our DFT code, r²SCAN single point with Bader charges (16 atoms, 240 k-points, spin-polarised): 2.7 min on 16 vCPUs (AMD EPYC)."]}}